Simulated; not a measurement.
{"material": "amorphous Sr₀.₈Ga₀.₂O₁.₁ on 4H-SiC", "family": "amorphous insulators on GaN and silicon carbide", "design": {"channel": "4H-SiC", "host": "Sr", "guest": "Ga", "share": 0.2, "nitrogen": 0}, "what": "one periodic stack of amorphous Sr₀.₈Ga₀.₂O₁.₁ and 4H-SiC(0001), with two interfaces", "formula": "Ga10Sr40C120H24O67Si120", "method": "Quenched from the melt with the learned potential PET-MAD, and partly relaxed in r²SCAN with the channel's inner planes held. The barriers use this stack's line-up, HSE06 edges for the channel, and dielectric-dependent PBE0 edges for the vibrating glass. The channel is two mirrored halves, whose backs are capped with hydrogen and face each other across a gap.", "check_against_measurements": {"summary": "Barriers for holes were compared with 18 photoemission values from three groups, mostly of simple oxides on GaN. A change of insulator within one group's values was 0.63 eV off, against 1.03 eV for predicting no change, but among the metal oxides alone it was hardly better than predicting no change. Barriers for electrons failed the same check (1.6 eV off, no better than no change), and oxynitrides, the interface's own dipole and the other properties are unchecked.", "properties": {"barrier for holes": {"bar": "missed, with an error in a change of 0.63 eV, where 0.5 was allowed and predicting no change gives 1.03", "least_change_taken_as_resolved": "0.65 eV"}}, "failed": {"barrier for electrons": "an error in a change of 1.63 eV, against a bar of 0.50 and 1.60 for predicting no change"}}, "known_limit": "Against 12 measured cases on GaN and SiC, ten of this method's conduction edges were within about 0.8 eV, as often high as low. MgO's was about 3 eV too low, and that of an oxide of Al and Ti 1.5 eV too high. So a change in the barrier for electrons between insulators was no better than predicting none.", "caveats": ["By our own rule, a cell is partly crystallised if its cations' strongest Bragg peak is over half a perfect crystal's. Glassy ones have 0.15 to 0.4 of it, and some lie between.", "The hybrid's gaps of these glasses can miss those of real films by about 2 eV either way. Silica's is 9.9 eV against a measured 8.9 (Afanas'ev and Stesmans, 2000), and MgO's barriers on GaN are 2.3 eV for holes and 0.1 for electrons, against a measured 1.2 and 2.8 (Supardan and colleagues, 2019)."], "quench_ps": 13.8, "partly_crystallised": false, "strongest_bragg_peak_of_the_cations": 0.334, "barriers_ev": {"electrons": 0.04, "holes": 1.621}, "r2scan_gap_at_one_k_point_ev": 1.356, "largest_force_left_ev_angstrom": 0.118, "structure_from_learned_potential": {"lattice_angstrom": [[9.228, 5.328, 0.0], [-9.228, 5.328, 0.0], [0.0, 0.0, 50.845]], "sites_fractional": [["Si", 0.0043, 0.5165, 0.5403], ["Si", 0.1667, 0.842, 0.5413], ["Si", 0.9985, 0.0033, 0.5312], ["Si", 0.1624, 0.3347, 0.5407], ["Si", 0.3357, 0.6674, 0.5418], ["Si", 0.3386, 0.1694, 0.5402], ["Si", 0.4996, 0.4964, 0.5399], ["Si", 0.6732, 0.8316, 0.5412], ["Si", 0.4991, 0.9993, 0.5426], ["Si", 0.6676, 0.3343, 0.5405], ["Si", 0.831, 0.6661, 0.5282], ["Si", 0.8309, 0.1669, 0.5397], ["C", 0.1721, 0.6761, 0.5277], ["C", 0.3342, 0.0014, 0.5276], ["C", 0.168, 0.1689, 0.5271], ["C", 0.3323, 0.4987, 0.5278], ["C", 0.5048, 0.834, 0.529], ["C", 0.5021, 0.3339, 0.5266], ["C", 0.6639, 0.6654, 0.5257], ["C", 0.8316, 0.0008, 0.5259], ["C", 0.6646, 0.1664, 0.5277], ["C", 0.8335, 0.5003, 0.5257], ["C", 0.9995, 0.8354, 0.5259], ["C", 0.9985, 0.3396, 0.528], ["Si", 0.169, 0.6688, 0.4904], ["Si", 0.3347, 0.9999, 0.4904], ["Si", 0.1678, 0.1682, 0.4891], ["Si", 0.3325, 0.4998, 0.4904], ["Si", 0.5004, 0.8337, 0.491], ["Si", 0.5002, 0.3326, 0.4899], ["Si", 0.6641, 0.666, 0.4884], ["Si", 0.8318, 0.0004, 0.4887], ["Si", 0.6652, 0.1662, 0.4904], ["Si", 0.8329, 0.4981, 0.4885], ["Si", 0.0014, 0.834, 0.4878], ["Si", 0.0001, 0.3355, 0.4904], ["C", 0.1667, 0.5, 0.4772], ["C", 0.3333, 0.8333, 0.4772], ["C", 0.1667, 1.0, 0.4772], ["C", 0.3333, 0.3333, 0.4772], ["C", 0.5, 0.6667, 0.4772], ["C", 0.5, 0.1667, 0.4772], ["C", 0.6667, 0.5, 0.4772], ["C", 0.8333, 0.8333, 0.4772], ["C", 0.6667, 1.0, 0.4772], ["C", 0.8333, 0.3333, 0.4772], ["C", 0.0, 0.6667, 0.4772], ["C", 0.0, 0.1667, 0.4772], ["Si", 0.1667, 0.5, 0.4399], ["Si", 0.3333, 0.8333, 0.4399], ["Si", 0.1667, 1.0, 0.4399], ["Si", 0.3333, 0.3333, 0.4399], ["Si", 0.5, 0.6667, 0.4399], ["Si", 0.5, 0.1667, 0.4399], ["Si", 0.6667, 0.5, 0.4399], ["Si", 0.8333, 0.8333, 0.4399], ["Si", 0.6667, 1.0, 0.4399], ["Si", 0.8333, 0.3333, 0.4399], ["Si", 0.0, 0.6667, 0.4399], ["Si", 0.0, 0.1667, 0.4399], ["C", 0.1667, 0.6667, 0.4275], ["C", 0.3333, 0.0, 0.4275], ["C", 0.1667, 0.1667, 0.4275], ["C", 0.3333, 0.5, 0.4275], ["C", 0.5, 0.8333, 0.4275], ["C", 0.5, 0.3333, 0.4275], ["C", 0.6667, 0.6667, 0.4275], ["C", 0.8333, 0.0, 0.4275], ["C", 0.6667, 0.1667, 0.4275], ["C", 0.8333, 0.5, 0.4275], ["C", 0.0, 0.8333, 0.4275], ["C", 0.0, 0.3333, 0.4275], ["Si", 0.1667, 0.6667, 0.3904], ["Si", 0.3333, 0.0, 0.3904], ["Si", 0.1667, 0.1667, 0.3904], ["Si", 0.3333, 0.5, 0.3904], ["Si", 0.5, 0.8333, 0.3904], ["Si", 0.5, 0.3333, 0.3904], ["Si", 0.6667, 0.6667, 0.3904], ["Si", 0.8333, 0.0, 0.3904], ["Si", 0.6667, 0.1667, 0.3904], ["Si", 0.8333, 0.5, 0.3904], ["Si", 0.0, 0.8333, 0.3904], ["Si", 0.0, 0.3333, 0.3904], ["C", 1.0, 0.5, 0.3781], ["C", 0.1667, 0.8333, 0.3781], ["C", 0.0, 0.0, 0.3781], ["C", 0.1667, 0.3333, 0.3781], ["C", 0.3333, 0.6667, 0.3781], ["C", 0.3333, 0.1667, 0.3781], ["C", 0.5, 0.5, 0.3781], ["C", 0.6667, 0.8333, 0.3781], ["C", 0.5, 1.0, 0.3781], ["C", 0.6667, 0.3333, 0.3781], ["C", 0.8333, 0.6667, 0.3781], ["C", 0.8333, 0.1667, 0.3781], ["Si", 1.0, 0.5, 0.3409], ["Si", 0.1667, 0.8333, 0.3409], ["Si", 0.0, 0.0, 0.3409], ["Si", 0.1667, 0.3333, 0.3409], ["Si", 0.3333, 0.6667, 0.3409], ["Si", 0.3333, 0.1667, 0.3409], ["Si", 0.5, 0.5, 0.3409], ["Si", 0.6667, 0.8333, 0.3409], ["Si", 0.5, 1.0, 0.3409], ["Si", 0.6667, 0.3333, 0.3409], ["Si", 0.8333, 0.6667, 0.3409], ["Si", 0.8333, 0.1667, 0.3409], ["C", 0.1667, 0.6667, 0.3285], ["C", 0.3333, 0.0, 0.3285], ["C", 0.1667, 0.1667, 0.3285], ["C", 0.3333, 0.5, 0.3285], ["C", 0.5, 0.8333, 0.3285], ["C", 0.5, 0.3333, 0.3285], ["C", 0.6667, 0.6667, 0.3285], ["C", 0.8333, 0.0, 0.3285], ["C", 0.6667, 0.1667, 0.3285], ["C", 0.8333, 0.5, 0.3285], ["C", 0.0, 0.8333, 0.3285], ["C", 0.0, 0.3333, 0.3285], ["H", 0.1667, 0.6667, 0.3074], ["H", 0.3333, 0.0, 0.3074], ["H", 0.1667, 0.1667, 0.3074], ["H", 0.3333, 0.5, 0.3074], ["H", 0.5, 0.8333, 0.3074], ["H", 0.5, 0.3333, 0.3074], ["H", 0.6667, 0.6667, 0.3074], ["H", 0.8333, 0.0, 0.3074], ["H", 0.6667, 0.1667, 0.3074], ["H", 0.8333, 0.5, 0.3074], ["H", 0.0, 0.8333, 0.3074], ["H", 0.0, 0.3333, 0.3074], ["Si", 0.9967, 0.4997, 0.9971], ["Si", 0.1664, 0.8373, 0.9976], ["Si", 0.9994, 0.011, 0.9992], ["Si", 0.1689, 0.3364, 0.0003], ["Si", 0.3321, 0.6684, 0.0], ["Si", 0.3325, 0.1668, 0.0], ["Si", 0.5003, 0.5034, 0.0011], ["Si", 0.6637, 0.8332, 0.9991], ["Si", 0.4999, 0.0002, 0.0001], ["Si", 0.6653, 0.3385, 0.9966], ["Si", 0.8381, 0.6761, 0.9979], ["Si", 0.8314, 0.1672, 0.0074], ["C", 0.1631, 0.667, 0.011], ["C", 0.334, 0.0013, 0.0118], ["C", 0.1682, 0.1708, 0.0127], ["C", 0.3323, 0.5026, 0.0129], ["C", 0.4996, 0.8346, 0.0127], ["C", 0.5001, 0.3344, 0.0121], ["C", 0.6684, 0.6704, 0.0119], ["C", 0.8289, 0.9991, 0.013], ["C", 0.6657, 0.1714, 0.0116], ["C", 0.8326, 0.503, 0.0104], ["C", 0.0024, 0.8419, 0.0114], ["C", 0.0002, 0.3348, 0.0118], ["Si", 0.1653, 0.667, 0.0486], ["Si", 0.3326, 0.9995, 0.0491], ["Si", 0.1675, 0.1672, 0.0495], ["Si", 0.3333, 0.5004, 0.0497], ["Si", 0.4995, 0.8329, 0.0495], ["Si", 0.5005, 0.3337, 0.0492], ["Si", 0.6672, 0.6673, 0.0491], ["Si", 0.8324, 0.9985, 0.0503], ["Si", 0.6657, 0.1679, 0.0499], ["Si", 0.8332, 0.5012, 0.0482], ["Si", 0.0009, 0.8348, 0.0487], ["Si", 0.001, 0.3347, 0.05], ["C", 0.1667, 0.5, 0.0618], ["C", 0.3333, 0.8333, 0.0618], ["C", 0.1667, 1.0, 0.0618], ["C", 0.3333, 0.3333, 0.0618], ["C", 0.5, 0.6667, 0.0618], ["C", 0.5, 0.1667, 0.0618], ["C", 0.6667, 0.5, 0.0618], ["C", 0.8333, 0.8333, 0.0618], ["C", 0.6667, 1.0, 0.0618], ["C", 0.8333, 0.3333, 0.0618], ["C", 0.0, 0.6667, 0.0618], ["C", 0.0, 0.1667, 0.0618], ["Si", 0.1667, 0.5, 0.099], ["Si", 0.3333, 0.8333, 0.099], ["Si", 0.1667, 1.0, 0.099], ["Si", 0.3333, 0.3333, 0.099], ["Si", 0.5, 0.6667, 0.099], ["Si", 0.5, 0.1667, 0.099], ["Si", 0.6667, 0.5, 0.099], ["Si", 0.8333, 0.8333, 0.099], ["Si", 0.6667, 1.0, 0.099], ["Si", 0.8333, 0.3333, 0.099], ["Si", 0.0, 0.6667, 0.099], ["Si", 0.0, 0.1667, 0.099], ["C", 0.1667, 0.6667, 0.1114], ["C", 0.3333, 0.0, 0.1114], ["C", 0.1667, 0.1667, 0.1114], ["C", 0.3333, 0.5, 0.1114], ["C", 0.5, 0.8333, 0.1114], ["C", 0.5, 0.3333, 0.1114], ["C", 0.6667, 0.6667, 0.1114], ["C", 0.8333, 0.0, 0.1114], ["C", 0.6667, 0.1667, 0.1114], ["C", 0.8333, 0.5, 0.1114], ["C", 0.0, 0.8333, 0.1114], ["C", 0.0, 0.3333, 0.1114], ["Si", 0.1667, 0.6667, 0.1486], ["Si", 0.3333, 0.0, 0.1486], ["Si", 0.1667, 0.1667, 0.1486], ["Si", 0.3333, 0.5, 0.1486], ["Si", 0.5, 0.8333, 0.1486], ["Si", 0.5, 0.3333, 0.1486], ["Si", 0.6667, 0.6667, 0.1486], ["Si", 0.8333, 0.0, 0.1486], ["Si", 0.6667, 0.1667, 0.1486], ["Si", 0.8333, 0.5, 0.1486], ["Si", 0.0, 0.8333, 0.1486], ["Si", 0.0, 0.3333, 0.1486], ["C", 1.0, 0.5, 0.1608], ["C", 0.1667, 0.8333, 0.1608], ["C", 0.0, 0.0, 0.1608], ["C", 0.1667, 0.3333, 0.1608], ["C", 0.3333, 0.6667, 0.1608], ["C", 0.3333, 0.1667, 0.1608], ["C", 0.5, 0.5, 0.1608], ["C", 0.6667, 0.8333, 0.1608], ["C", 0.5, 1.0, 0.1608], ["C", 0.6667, 0.3333, 0.1608], ["C", 0.8333, 0.6667, 0.1608], ["C", 0.8333, 0.1667, 0.1608], ["Si", 1.0, 0.5, 0.1981], ["Si", 0.1667, 0.8333, 0.1981], ["Si", 0.0, 0.0, 0.1981], ["Si", 0.1667, 0.3333, 0.1981], ["Si", 0.3333, 0.6667, 0.1981], ["Si", 0.3333, 0.1667, 0.1981], ["Si", 0.5, 0.5, 0.1981], ["Si", 0.6667, 0.8333, 0.1981], ["Si", 0.5, 1.0, 0.1981], ["Si", 0.6667, 0.3333, 0.1981], ["Si", 0.8333, 0.6667, 0.1981], ["Si", 0.8333, 0.1667, 0.1981], ["C", 0.1667, 0.6667, 0.2105], ["C", 0.3333, 0.0, 0.2105], ["C", 0.1667, 0.1667, 0.2105], ["C", 0.3333, 0.5, 0.2105], ["C", 0.5, 0.8333, 0.2105], ["C", 0.5, 0.3333, 0.2105], ["C", 0.6667, 0.6667, 0.2105], ["C", 0.8333, 0.0, 0.2105], ["C", 0.6667, 0.1667, 0.2105], ["C", 0.8333, 0.5, 0.2105], ["C", 0.0, 0.8333, 0.2105], ["C", 0.0, 0.3333, 0.2105], ["H", 0.1667, 0.6667, 0.2315], ["H", 0.3333, 0.0, 0.2315], ["H", 0.1667, 0.1667, 0.2315], ["H", 0.3333, 0.5, 0.2315], ["H", 0.5, 0.8333, 0.2315], ["H", 0.5, 0.3333, 0.2315], ["H", 0.6667, 0.6667, 0.2315], ["H", 0.8333, 0.0, 0.2315], ["H", 0.6667, 0.1667, 0.2315], ["H", 0.8333, 0.5, 0.2315], ["H", 0.0, 0.8333, 0.2315], ["H", 0.0, 0.3333, 0.2315], ["Sr", 0.1751, 0.7873, 0.8206], ["Sr", 0.7857, 0.5651, 0.8218], ["O", 0.6593, 0.8378, 0.9668], ["Sr", 0.1152, 0.0942, 0.5956], ["O", 0.1406, 0.8626, 0.5721], ["O", 0.2203, 0.8369, 0.8751], ["O", 0.1413, 0.4548, 0.6292], ["O", 0.9709, 0.8377, 0.8465], ["Sr", 0.2869, 0.1437, 0.672], ["Sr", 0.7749, 0.2386, 0.7852], ["O", 0.0447, 0.4631, 0.6851], ["O", 0.5683, 0.2862, 0.6669], ["O", 0.2575, 0.6097, 0.8313], ["O", 0.503, 0.9927, 0.6391], ["O", 0.981, 0.6017, 0.7929], ["Sr", 0.5086, 0.2084, 0.6052], ["Ga", 0.2383, 0.3458, 0.9018], ["O", 0.7396, 0.1373, 0.6835], ["O", 0.9572, 0.9961, 0.7525], ["O", 0.4785, 0.9308, 0.8447], ["Ga", 0.0205, 0.7531, 0.8729], ["O", 0.9472, 0.5662, 0.8588], ["O", 0.3905, 0.3523, 0.9209], ["Sr", 0.1629, 0.6592, 0.9358], ["Sr", 0.0183, 0.9011, 0.9392], ["O", 0.567, 0.1756, 0.7611], ["O", 0.7099, 0.8234, 0.5716], ["O", 0.9658, 0.6839, 0.9075], ["O", 0.675, 0.7491, 0.6737], ["O", 0.3433, 0.6777, 0.968], ["Sr", 0.4189, 0.1706, 0.7977], ["O", 0.7776, 0.2662, 0.6313], ["Sr", 0.0107, 0.0587, 0.7982], ["O", 0.338, 0.1785, 0.5714], ["Sr", 0.5953, 0.2783, 0.7166], ["Ga", 0.8475, 0.4882, 0.8912], ["O", 0.6791, 0.4846, 0.8915], ["O", 0.2769, 0.3553, 0.8665], ["O", 0.1163, 0.7048, 0.6474], ["O", 0.1397, 0.6524, 0.733], ["O", 0.9201, 0.0342, 0.6263], ["Ga", 0.1778, 0.5755, 0.6571], ["O", 0.744, 0.7099, 0.7648], ["O", 0.733, 0.5868, 0.6319], ["O", 0.1762, 0.3426, 0.9679], ["O", 0.357, 0.0273, 0.7106], ["Sr", 0.9973, 0.7545, 0.7584], ["O", 0.7374, 0.9822, 0.7896], ["Ga", 0.9784, 0.4855, 0.7191], ["Sr", 0.2689, 0.4721, 0.7115], ["Sr", 0.4239, 0.9158, 0.7504], ["O", 0.9992, 0.213, 0.832], ["O", 0.1486, 0.3171, 0.5724], ["O", 0.1937, 0.4919, 0.9058], ["Sr", 0.9662, 0.2661, 0.9371], ["Sr", 0.2814, 0.4033, 0.8206], ["O", 0.9963, 0.5515, 0.5709], ["O", 0.3507, 0.6282, 0.6729], ["Sr", 0.7008, 0.1603, 0.8577], ["Sr", 0.4831, 0.1329, 0.9324], ["Sr", 0.8975, 0.1227, 0.7179], ["Sr", 0.5549, 0.8713, 0.6832], ["O", 0.4918, 0.9962, 0.5745], ["Sr", 0.5229, 0.7688, 0.8126], ["Sr", 0.5227, 0.5059, 0.6625], ["O", 0.9861, 0.0417, 0.9687], ["O", 0.3311, 0.6587, 0.5736], ["O", 0.4883, 0.4508, 0.7162], ["O", 0.4992, 0.1439, 0.8841], ["O", 0.859, 0.3251, 0.896], ["O", 0.5216, 0.5067, 0.5711], ["O", 0.9954, 0.4771, 0.9657], ["O", 0.6647, 0.2943, 0.8242], ["Sr", 0.9894, 0.2314, 0.6567], ["O", 0.8458, 0.6935, 0.9665], ["Sr", 0.6699, 0.5332, 0.937], ["Sr", 0.8422, 0.4825, 0.6593], ["O", 0.3277, 0.1696, 0.9674], ["Sr", 0.4999, 0.3491, 0.8617], ["Ga", 0.3733, 0.0084, 0.8615], ["O", 0.4903, 0.4981, 0.9691], ["Sr", 0.7537, 0.7059, 0.714], ["O", 0.8315, 0.5186, 0.7104], ["Ga", 0.7519, 0.8869, 0.7604], ["Sr", 0.168, 0.7986, 0.6937], ["Sr", 0.3741, 0.7222, 0.8783], ["Ga", 0.3329, 0.3358, 0.9548], ["O", 0.448, 0.8483, 0.9193], ["O", 0.5374, 0.5312, 0.8176], ["O", 0.0046, 0.8764, 0.6943], ["Sr", 0.0846, 0.09, 0.863], ["O", 0.3064, 0.2465, 0.6282], ["Sr", 0.4983, 0.5128, 0.7664], ["O", 0.6531, 0.3288, 0.9648], ["Sr", 0.2559, 0.7845, 0.6028], ["Sr", 0.1417, 0.5304, 0.775], ["Sr", 0.948, 0.3545, 0.5964], ["Ga", 0.635, 0.1606, 0.6565], ["Sr", 0.8891, 0.8319, 0.6515], ["O", 0.2273, 0.934, 0.7778], ["O", 0.9559, 0.344, 0.7428], ["Sr", 0.2109, 0.1133, 0.7382], ["O", 0.6863, 0.3538, 0.5719], ["O", 0.8273, 0.1443, 0.5707], ["Sr", 0.0644, 0.4215, 0.861], ["O", 0.2618, 0.2706, 0.7789], ["O", 0.0776, 0.1616, 0.9082], ["O", 0.1704, 0.8445, 0.9658], ["O", 0.6613, 0.8959, 0.7297], ["O", 0.1443, 0.2284, 0.6963], ["Ga", 0.5012, 0.8356, 0.952], ["Sr", 0.7658, 0.6099, 0.5876], ["Sr", 0.6865, 0.9797, 0.6047], ["O", 0.5116, 0.0001, 0.9682], ["O", 0.2941, 0.0916, 0.84], ["O", 0.3972, 0.6708, 0.7718], ["Sr", 0.3376, 0.4637, 0.602]]}, "structure_after_r2scan": {"lattice_angstrom": [[9.228, 5.328, 0.0], [-9.228, 5.328, 0.0], [0.0, 0.0, 50.845]], "sites_fractional": [["Si", 0.0032, 0.5119, 0.5406], ["Si", 0.1679, 0.8392, 0.5418], ["Si", 0.9982, 0.0014, 0.5311], ["Si", 0.1616, 0.3306, 0.5407], ["Si", 0.3355, 0.6636, 0.5423], ["Si", 0.3397, 0.1684, 0.5404], ["Si", 0.5024, 0.4958, 0.5398], ["Si", 0.674, 0.8293, 0.5407], ["Si", 0.4999, 0.9969, 0.5425], ["Si", 0.6672, 0.3308, 0.54], ["Si", 0.8311, 0.6652, 0.529], ["Si", 0.8314, 0.1649, 0.54], ["C", 0.1718, 0.6731, 0.5282], ["C", 0.3347, 0.9999, 0.5279], ["C", 0.1683, 0.1665, 0.5271], ["C", 0.3327, 0.4963, 0.5282], ["C", 0.5041, 0.8312, 0.5291], ["C", 0.5023, 0.3321, 0.5265], ["C", 0.6643, 0.664, 0.5252], ["C", 0.832, 0.9997, 0.5258], ["C", 0.6651, 0.1638, 0.5276], ["C", 0.8335, 0.4994, 0.5259], ["C", 0.0005, 0.8337, 0.526], ["C", 0.9985, 0.3371, 0.5281], ["Si", 0.1693, 0.6684, 0.4907], ["Si", 0.3349, 0.9996, 0.4906], ["Si", 0.1677, 0.1677, 0.4891], ["Si", 0.3326, 0.4993, 0.4906], ["Si", 0.5004, 0.833, 0.4911], ["Si", 0.5001, 0.3321, 0.4899], ["Si", 0.6642, 0.6655, 0.4883], ["Si", 0.832, 0.0004, 0.4887], ["Si", 0.6652, 0.1656, 0.4904], ["Si", 0.8326, 0.4981, 0.4886], ["Si", 0.0015, 0.8337, 0.4878], ["Si", 0.0002, 0.3352, 0.4906], ["C", 0.1667, 0.5, 0.4772], ["C", 0.3333, 0.8333, 0.4772], ["C", 0.1667, 1.0, 0.4772], ["C", 0.3333, 0.3333, 0.4772], ["C", 0.5, 0.6667, 0.4772], ["C", 0.5, 0.1667, 0.4772], ["C", 0.6667, 0.5, 0.4772], ["C", 0.8333, 0.8333, 0.4772], ["C", 0.6667, 1.0, 0.4772], ["C", 0.8333, 0.3333, 0.4772], ["C", 0.0, 0.6667, 0.4772], ["C", 0.0, 0.1667, 0.4772], ["Si", 0.1667, 0.5, 0.4399], ["Si", 0.3333, 0.8333, 0.4399], ["Si", 0.1667, 1.0, 0.4399], ["Si", 0.3333, 0.3333, 0.4399], ["Si", 0.5, 0.6667, 0.4399], ["Si", 0.5, 0.1667, 0.4399], ["Si", 0.6667, 0.5, 0.4399], ["Si", 0.8333, 0.8333, 0.4399], ["Si", 0.6667, 1.0, 0.4399], ["Si", 0.8333, 0.3333, 0.4399], ["Si", 0.0, 0.6667, 0.4399], ["Si", 0.0, 0.1667, 0.4399], ["C", 0.1667, 0.6667, 0.4275], ["C", 0.3333, 0.0, 0.4275], ["C", 0.1667, 0.1667, 0.4275], ["C", 0.3333, 0.5, 0.4275], ["C", 0.5, 0.8333, 0.4275], ["C", 0.5, 0.3333, 0.4275], ["C", 0.6667, 0.6667, 0.4275], ["C", 0.8333, 0.0, 0.4275], ["C", 0.6667, 0.1667, 0.4275], ["C", 0.8333, 0.5, 0.4275], ["C", 0.0, 0.8333, 0.4275], ["C", 0.0, 0.3333, 0.4275], ["Si", 0.1667, 0.6667, 0.3904], ["Si", 0.3333, 0.0, 0.3904], ["Si", 0.1667, 0.1667, 0.3904], ["Si", 0.3333, 0.5, 0.3904], ["Si", 0.5, 0.8333, 0.3904], ["Si", 0.5, 0.3333, 0.3904], ["Si", 0.6667, 0.6667, 0.3904], ["Si", 0.8333, 0.0, 0.3904], ["Si", 0.6667, 0.1667, 0.3904], ["Si", 0.8333, 0.5, 0.3904], ["Si", 0.0, 0.8333, 0.3904], ["Si", 0.0, 0.3333, 0.3904], ["C", 1.0, 0.5, 0.3781], ["C", 0.1667, 0.8333, 0.3781], ["C", 0.0, 0.0, 0.3781], ["C", 0.1667, 0.3333, 0.3781], ["C", 0.3333, 0.6667, 0.3781], ["C", 0.3333, 0.1667, 0.3781], ["C", 0.5, 0.5, 0.3781], ["C", 0.6667, 0.8333, 0.3781], ["C", 0.5, 1.0, 0.3781], ["C", 0.6667, 0.3333, 0.3781], ["C", 0.8333, 0.6667, 0.3781], ["C", 0.8333, 0.1667, 0.3781], ["Si", 1.0, 0.5, 0.3409], ["Si", 0.1667, 0.8333, 0.3409], ["Si", 0.0, 0.0, 0.3409], ["Si", 0.1667, 0.3333, 0.3409], ["Si", 0.3333, 0.6667, 0.3409], ["Si", 0.3333, 0.1667, 0.3409], ["Si", 0.5, 0.5, 0.3409], ["Si", 0.6667, 0.8333, 0.3409], ["Si", 0.5, 1.0, 0.3409], ["Si", 0.6667, 0.3333, 0.3409], ["Si", 0.8333, 0.6667, 0.3409], ["Si", 0.8333, 0.1667, 0.3409], ["C", 0.1667, 0.6667, 0.3285], ["C", 0.3333, 0.0, 0.3285], ["C", 0.1667, 0.1667, 0.3285], ["C", 0.3333, 0.5, 0.3285], ["C", 0.5, 0.8333, 0.3285], ["C", 0.5, 0.3333, 0.3285], ["C", 0.6667, 0.6667, 0.3285], ["C", 0.8333, 0.0, 0.3285], ["C", 0.6667, 0.1667, 0.3285], ["C", 0.8333, 0.5, 0.3285], ["C", 0.0, 0.8333, 0.3285], ["C", 0.0, 0.3333, 0.3285], ["H", 0.1667, 0.6667, 0.3074], ["H", 0.3333, 0.0, 0.3074], ["H", 0.1667, 0.1667, 0.3074], ["H", 0.3333, 0.5, 0.3074], ["H", 0.5, 0.8333, 0.3074], ["H", 0.5, 0.3333, 0.3074], ["H", 0.6667, 0.6667, 0.3074], ["H", 0.8333, 0.0, 0.3074], ["H", 0.6667, 0.1667, 0.3074], ["H", 0.8333, 0.5, 0.3074], ["H", 0.0, 0.8333, 0.3074], ["H", 0.0, 0.3333, 0.3074], ["Si", 0.9945, 0.4951, 0.9976], ["Si", 0.1659, 0.8333, 0.9975], ["Si", 0.9987, 0.0081, 0.9996], ["Si", 0.1681, 0.3341, 0.0006], ["Si", 0.3314, 0.6663, 0.0001], ["Si", 0.332, 0.1652, 0.0001], ["Si", 0.4997, 0.5014, 0.0009], ["Si", 0.6635, 0.8314, 0.9992], ["Si", 0.4993, 0.997, 0.9989], ["Si", 0.6647, 0.3368, 0.9974], ["Si", 0.8372, 0.6728, 0.9984], ["Si", 0.8307, 0.165, 0.0077], ["C", 0.1623, 0.6642, 0.011], ["C", 0.3339, 0.999, 0.0112], ["C", 0.1674, 0.1685, 0.0128], ["C", 0.3323, 0.5011, 0.0128], ["C", 0.4989, 0.833, 0.0124], ["C", 0.4991, 0.333, 0.0123], ["C", 0.6677, 0.6681, 0.0118], ["C", 0.8285, 0.9972, 0.0132], ["C", 0.6642, 0.1682, 0.0113], ["C", 0.8323, 0.5011, 0.0108], ["C", 0.0022, 0.8395, 0.0113], ["C", 0.9997, 0.3324, 0.0123], ["Si", 0.1651, 0.6664, 0.0485], ["Si", 0.3329, 0.999, 0.0488], ["Si", 0.1674, 0.1668, 0.0495], ["Si", 0.3333, 0.5, 0.0496], ["Si", 0.4993, 0.8328, 0.0493], ["Si", 0.5003, 0.3336, 0.0491], ["Si", 0.6668, 0.6667, 0.049], ["Si", 0.8322, 0.9982, 0.0504], ["Si", 0.6653, 0.167, 0.0498], ["Si", 0.8331, 0.5008, 0.0484], ["Si", 0.0011, 0.8345, 0.0486], ["Si", 0.0008, 0.3339, 0.0502], ["C", 0.1667, 0.5, 0.0618], ["C", 0.3333, 0.8333, 0.0618], ["C", 0.1667, 1.0, 0.0618], ["C", 0.3333, 0.3333, 0.0618], ["C", 0.5, 0.6667, 0.0618], ["C", 0.5, 0.1667, 0.0618], ["C", 0.6667, 0.5, 0.0618], ["C", 0.8333, 0.8333, 0.0618], ["C", 0.6667, 1.0, 0.0618], ["C", 0.8333, 0.3333, 0.0618], ["C", 0.0, 0.6667, 0.0618], ["C", 0.0, 0.1667, 0.0618], ["Si", 0.1667, 0.5, 0.099], ["Si", 0.3333, 0.8333, 0.099], ["Si", 0.1667, 1.0, 0.099], ["Si", 0.3333, 0.3333, 0.099], ["Si", 0.5, 0.6667, 0.099], ["Si", 0.5, 0.1667, 0.099], ["Si", 0.6667, 0.5, 0.099], ["Si", 0.8333, 0.8333, 0.099], ["Si", 0.6667, 1.0, 0.099], ["Si", 0.8333, 0.3333, 0.099], ["Si", 0.0, 0.6667, 0.099], ["Si", 0.0, 0.1667, 0.099], ["C", 0.1667, 0.6667, 0.1114], ["C", 0.3333, 0.0, 0.1114], ["C", 0.1667, 0.1667, 0.1114], ["C", 0.3333, 0.5, 0.1114], ["C", 0.5, 0.8333, 0.1114], ["C", 0.5, 0.3333, 0.1114], ["C", 0.6667, 0.6667, 0.1114], ["C", 0.8333, 0.0, 0.1114], ["C", 0.6667, 0.1667, 0.1114], ["C", 0.8333, 0.5, 0.1114], ["C", 0.0, 0.8333, 0.1114], ["C", 0.0, 0.3333, 0.1114], ["Si", 0.1667, 0.6667, 0.1486], ["Si", 0.3333, 0.0, 0.1486], ["Si", 0.1667, 0.1667, 0.1486], ["Si", 0.3333, 0.5, 0.1486], ["Si", 0.5, 0.8333, 0.1486], ["Si", 0.5, 0.3333, 0.1486], ["Si", 0.6667, 0.6667, 0.1486], ["Si", 0.8333, 0.0, 0.1486], ["Si", 0.6667, 0.1667, 0.1486], ["Si", 0.8333, 0.5, 0.1486], ["Si", 0.0, 0.8333, 0.1486], ["Si", 0.0, 0.3333, 0.1486], ["C", 1.0, 0.5, 0.1608], ["C", 0.1667, 0.8333, 0.1608], ["C", 0.0, 0.0, 0.1608], ["C", 0.1667, 0.3333, 0.1608], ["C", 0.3333, 0.6667, 0.1608], ["C", 0.3333, 0.1667, 0.1608], ["C", 0.5, 0.5, 0.1608], ["C", 0.6667, 0.8333, 0.1608], ["C", 0.5, 1.0, 0.1608], ["C", 0.6667, 0.3333, 0.1608], ["C", 0.8333, 0.6667, 0.1608], ["C", 0.8333, 0.1667, 0.1608], ["Si", 1.0, 0.5, 0.1981], ["Si", 0.1667, 0.8333, 0.1981], ["Si", 0.0, 0.0, 0.1981], ["Si", 0.1667, 0.3333, 0.1981], ["Si", 0.3333, 0.6667, 0.1981], ["Si", 0.3333, 0.1667, 0.1981], ["Si", 0.5, 0.5, 0.1981], ["Si", 0.6667, 0.8333, 0.1981], ["Si", 0.5, 1.0, 0.1981], ["Si", 0.6667, 0.3333, 0.1981], ["Si", 0.8333, 0.6667, 0.1981], ["Si", 0.8333, 0.1667, 0.1981], ["C", 0.1667, 0.6667, 0.2105], ["C", 0.3333, 0.0, 0.2105], ["C", 0.1667, 0.1667, 0.2105], ["C", 0.3333, 0.5, 0.2105], ["C", 0.5, 0.8333, 0.2105], ["C", 0.5, 0.3333, 0.2105], ["C", 0.6667, 0.6667, 0.2105], ["C", 0.8333, 0.0, 0.2105], ["C", 0.6667, 0.1667, 0.2105], ["C", 0.8333, 0.5, 0.2105], ["C", 0.0, 0.8333, 0.2105], ["C", 0.0, 0.3333, 0.2105], ["H", 0.1667, 0.6667, 0.2315], ["H", 0.3333, 0.0, 0.2315], ["H", 0.1667, 0.1667, 0.2315], ["H", 0.3333, 0.5, 0.2315], ["H", 0.5, 0.8333, 0.2315], ["H", 0.5, 0.3333, 0.2315], ["H", 0.6667, 0.6667, 0.2315], ["H", 0.8333, 0.0, 0.2315], ["H", 0.6667, 0.1667, 0.2315], ["H", 0.8333, 0.5, 0.2315], ["H", 0.0, 0.8333, 0.2315], ["H", 0.0, 0.3333, 0.2315], ["Sr", 0.1543, 0.7105, 0.8206], ["Sr", 0.7572, 0.4863, 0.82], ["O", 0.6615, 0.8369, 0.967], ["Sr", 0.1215, 0.0806, 0.5972], ["O", 0.1433, 0.8569, 0.5729], ["O", 0.1762, 0.764, 0.8749], ["O", 0.13, 0.38, 0.63], ["O", 0.9305, 0.775, 0.848], ["Sr", 0.2832, 0.08, 0.6724], ["Sr", 0.7562, 0.1433, 0.7916], ["O", 0.0308, 0.4029, 0.6842], ["O", 0.56, 0.222, 0.6688], ["O", 0.2327, 0.5384, 0.8324], ["O", 0.4854, 0.9351, 0.6384], ["O", 0.9618, 0.5251, 0.7935], ["Sr", 0.5187, 0.2008, 0.6049], ["Ga", 0.2083, 0.2997, 0.9023], ["O", 0.7217, 0.0594, 0.6832], ["O", 0.9412, 0.9155, 0.7543], ["O", 0.4284, 0.8698, 0.8436], ["Ga", 0.9762, 0.6834, 0.8731], ["O", 0.8972, 0.4926, 0.8606], ["O", 0.3737, 0.337, 0.9205], ["Sr", 0.1525, 0.6357, 0.9364], ["Sr", 0.0171, 0.8934, 0.94], ["O", 0.5558, 0.088, 0.7639], ["O", 0.7135, 0.8193, 0.5708], ["O", 0.9213, 0.6204, 0.908], ["O", 0.6534, 0.6708, 0.6744], ["O", 0.3405, 0.6733, 0.968], ["Sr", 0.4026, 0.0882, 0.7998], ["O", 0.7688, 0.2089, 0.6322], ["Sr", 0.0011, 0.9735, 0.8008], ["O", 0.3416, 0.1805, 0.5718], ["Sr", 0.5772, 0.197, 0.7191], ["Ga", 0.8193, 0.4169, 0.8946], ["O", 0.6353, 0.3686, 0.9009], ["O", 0.2415, 0.2925, 0.8671], ["O", 0.1158, 0.6446, 0.646], ["O", 0.1242, 0.5817, 0.7334], ["O", 0.9134, 0.974, 0.6267], ["Ga", 0.168, 0.51, 0.6561], ["O", 0.724, 0.6247, 0.7662], ["O", 0.7165, 0.5155, 0.6307], ["O", 0.1733, 0.339, 0.968], ["O", 0.3377, 0.9546, 0.7113], ["Sr", 0.977, 0.6755, 0.7578], ["O", 0.7177, 0.8913, 0.7918], ["Ga", 0.9667, 0.4125, 0.719], ["Sr", 0.2434, 0.3868, 0.7112], ["Sr", 0.4023, 0.8315, 0.7516], ["O", 0.9795, 0.151, 0.8285], ["O", 0.1455, 0.3076, 0.5723], ["O", 0.1591, 0.4437, 0.9054], ["Sr", 0.9515, 0.2296, 0.9395], ["Sr", 0.2551, 0.3269, 0.8207], ["O", 0.9918, 0.5401, 0.5714], ["O", 0.3352, 0.5553, 0.6736], ["Sr", 0.6461, 0.0852, 0.8642], ["Sr", 0.4881, 0.1483, 0.9321], ["Sr", 0.8787, 0.0385, 0.7185], ["Sr", 0.5378, 0.7964, 0.6841], ["O", 0.4935, 0.9917, 0.5745], ["Sr", 0.4984, 0.6899, 0.8143], ["Sr", 0.4992, 0.4298, 0.6607], ["O", 0.9843, 0.0358, 0.9689], ["O", 0.3308, 0.6508, 0.5742], ["O", 0.4602, 0.363, 0.7186], ["O", 0.4373, 0.0754, 0.8851], ["O", 0.8341, 0.2538, 0.8972], ["O", 0.5299, 0.5076, 0.5709], ["O", 0.9884, 0.4646, 0.9664], ["O", 0.6429, 0.2189, 0.8269], ["Sr", 0.9712, 0.1664, 0.6573], ["O", 0.8456, 0.6883, 0.9668], ["Sr", 0.6751, 0.5278, 0.9376], ["Sr", 0.8255, 0.4221, 0.6617], ["O", 0.327, 0.1692, 0.9676], ["Sr", 0.4727, 0.2985, 0.865], ["Ga", 0.3202, 0.942, 0.8614], ["O", 0.4903, 0.4952, 0.9687], ["Sr", 0.7212, 0.6139, 0.7147], ["O", 0.8085, 0.4315, 0.7134], ["Ga", 0.7365, 0.8043, 0.7619], ["Sr", 0.1541, 0.7253, 0.6935], ["Sr", 0.3411, 0.662, 0.8791], ["Ga", 0.3309, 0.3348, 0.9549], ["O", 0.4557, 0.8029, 0.9169], ["O", 0.5141, 0.461, 0.8212], ["O", 0.965, 0.7669, 0.6947], ["Sr", 0.0468, 0.0305, 0.8642], ["O", 0.3186, 0.2146, 0.6302], ["Sr", 0.4741, 0.4341, 0.7673], ["O", 0.6529, 0.3288, 0.9657], ["Sr", 0.2749, 0.7877, 0.604], ["Sr", 0.1184, 0.4507, 0.7749], ["Sr", 0.949, 0.3462, 0.5979], ["Ga", 0.6222, 0.0958, 0.6568], ["Sr", 0.868, 0.7651, 0.6521], ["O", 0.2074, 0.8563, 0.7784], ["O", 0.9673, 0.2722, 0.7402], ["Sr", 0.1979, 0.0398, 0.7404], ["O", 0.6862, 0.3463, 0.5714], ["O", 0.8278, 0.1419, 0.5711], ["Sr", 0.0273, 0.3546, 0.8593], ["O", 0.254, 0.1935, 0.7803], ["O", 0.0557, 0.1134, 0.9099], ["O", 0.1679, 0.8335, 0.9655], ["O", 0.6437, 0.8117, 0.7312], ["O", 0.1208, 0.1433, 0.6954], ["Ga", 0.5005, 0.8241, 0.9511], ["Sr", 0.7734, 0.5924, 0.5877], ["Sr", 0.6912, 0.9648, 0.6039], ["O", 0.5108, 0.9928, 0.9665], ["O", 0.2471, 0.0297, 0.8394], ["O", 0.3738, 0.5904, 0.7741], ["Sr", 0.3392, 0.4468, 0.6005]]}, "definitions": "The barrier for holes is the channel's valence edge less the insulator's, and that for electrons is the insulator's conduction edge less the channel's. By our own rule, the glass's valence edge passes over one filled level for every 20 anions, which in oxides usually puts it 0.2 to 0.7 eV under the highest, and with nitrogen can put it further. Its conduction edge passes over up to as many empty levels that are spread over fewer than ten atoms.", "run_times": ["r²SCAN and HSE06 on the channel's crystal (8 atoms): 8 s on 16 vCPUs (Intel Xeon).", "melt, quench and vibrations of the glass with PET-MAD, 6 runs (105 atoms): 893 to 1,102 s each on 4 vCPUs (Intel Xeon).", "r²SCAN relaxation of the glass in the DFT code, 6 runs (105 atoms): 218 to 1,026 s each on 16 vCPUs (AMD EPYC, Intel Xeon).", "levels of the glass in the DFT code, once with HSE06 and twice with dielectric-dependent PBE0, 6 runs (105 atoms): 421 to 1,107 s each on 16 vCPUs (AMD EPYC, Intel Xeon).", "melt and quench of the insulator on the channel with PET-MAD, 10 runs (285 atoms): 1,102 to 1,656 s each on 16 vCPUs (AMD EPYC).", "r²SCAN relaxation of the stack in the DFT code, 10 runs (381 atoms): 275 to 847 s each on 16 vCPUs (AMD EPYC, Intel Xeon)."]}